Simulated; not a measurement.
{"formula": "Ca5Cu2Sn", "space_group": "I4/mcm", "property": "Bader charges", "method": {"name": "r²SCAN, with Bader's analysis of the density", "program": "our DFT code", "known_error": "In our tests on over 100 crystals, our DFT code's and VASP's mean charges of an element differed by 0.01 e in the median, and by about 0.3 e at most, in perchlorates, where our DFT code's match a calculation with all the electrons."}, "notes": ["Sites are numbered by element in the order of the structure's list, and are given only where an element's atoms differ by 0.05 e or more.", "A Bader charge is not an oxidation state: in a salt it's usually smaller, and in an alloy it also counts how the atoms share the space.", "Our own script averages the atoms' charges, and gives any maximum of the density on a bond between two like atoms of a non-metal or metalloid to those atoms.", "Electrons between the atoms, as in an electride, count as an atom's unless the density has a maximum there.", "The values leave out spin–orbit coupling."], "structure": {"cell": {"a": 7.818, "c": 14.903}, "sites": [["Ca", "4c", 0, 0, 0], ["Ca", "16l", 0.1771, 0.6771, 0.1393], ["Cu", "8h", 0.3929, 0.8929, 0], ["Sn", "4a", 0, 0, 0.25]], "relaxed_in": "r²SCAN", "starting_structure": "a calculated one from the Alexandria database"}, "values": {"mean_charges_e": {"Ca": 1.28, "Cu": -1.8, "Sn": -2.79}, "charges_of_unlike_sites_e": {"Ca1": 1.21, "Ca2": 1.29}, "mean_basin_volumes_Å3": {"Ca": 17.4, "Cu": 38.2, "Sn": 64.2}}, "ground_state": {"method": "r²SCAN", "program": "our DFT code", "energy_above_hull_meV_per_atom": 20, "magnetic_order": "none"}, "run_times": {"this_property": ["Our DFT code, r²SCAN single point with Bader charges (16 atoms, 200 k-points): 61 s on 4 vCPUs (Intel Xeon)."]}}